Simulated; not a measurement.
{"formula": "Ga2GeTe4", "space_group": "I-4", "property": "point defect", "of": {"defect": "Te vacancy"}, "method": {"name": "r²SCAN+rVV10 supercell at one k-point, searched from several starting structures in PBEsol, corrected for its size, and set against HSE06's band edges", "program": "VASP 6.6.1, with our DFT code for the band edges and the permittivity, and pydefect 0.10.1 for the correction", "known_error": "Seven anion vacancies' levels were 0.6 eV from measured ones on average; formation energies were 0.5 eV off for Schottky and Frenkel pairs, nearly all in halides, and a like calculation of neutral oxygen vacancies was 0.8 eV off."}, "notes": ["Charges from +2 to 0 were calculated, in a supercell of 56 atoms whose images lie 12.9 Å apart. There, at one mean-value k-point, away from Γ, VASP relaxed four defect structures with PBEsol, and then, with r²SCAN+rVV10, the best at each charge that the defect held. A relaxation stops, often at its first step in the second functional, once it is predicted to gain under 4 meV more in the first or 8 meV in the second, and that gain is counted. One that runs out of steps may have up to 50 meV left. The size correction (after Kumagai and Oba) uses a static permittivity of 12.9 to 17.7 by axis."], "caution": "Some of these results are doubtful; see the notes after them.", "values": {"stable_charges": null, "transition_levels": null, "formation_energy_with_fermi_level_at_valence_band_top_eV": null, "formation_energy_with_fermi_level_in_mid_gap_eV": null}, "structure": {"cell": {"a": 6.429, "c": 11.164}, "sites": [["Ga", "2a", 0, 0, 0], ["Ga", "2c", 0, 0.5, 0.25], ["Ge", "2b", 0, 0, 0.5], ["Te", "8g", 0.2245, 0.2378, 0.8591]], "relaxed_in": "r²SCAN+rVV10", "starting_structure": "a calculated one from the Open Quantum Materials Database"}, "ground_state": {"method": "r²SCAN+rVV10", "program": "our DFT code", "energy_above_hull_meV_per_atom": 109, "magnetic_order": "none"}, "notes_on_the_results": {"notes": ["The band edges are HSE06's, by our DFT code, 0.6 eV apart. Aligned by the mean electrostatic potential, HSE06's valence-band top lies 0.12 eV below r²SCAN+rVV10's, and its conduction-band bottom 0.20 eV above r²SCAN+rVV10's, whose gap is 0.28 eV with the supercell's settings. These values leave out spin–orbit coupling, which hardly changes the ground state's gap. Unless it is said below, a deep level stays put while those edges move, so its depth changes by that edge's shift.", "The defect's levels aren't settled, since at a charge of +2 and 0 the whole cell rearranged. Started from the same rearrangement, the perfect supercell falls by 1.43 eV in PBEsol, so at the search's rough settings the crystal itself isn't stable.", "These further numbers aren't settled. States at a charge of +2 and 0 aren't counted, since the whole cell rearranged. If they are counted, then by r²SCAN+rVV10's own states, at +2 and 0, the charge is 0 throughout the gap, and the uncounted state at a charge of +2 misses being stable by 0.95 eV. A carrier in a wide orbital is counted from its band edge there, and moves with it from r²SCAN to HSE06. The energy of so spread a hole depends on the cell. At its one k-point, the perfect crystal's highest filled level lies 0.19 eV below the valence-band top. A rearranged cell's energy may include the 1.43 eV that the perfect supercell gains too. The formation energy in mid-gap is then −0.28 eV, under the conditions of growth that favour the defect most.", "The remaining notes are on the crystal's structure and ground state.", "In r²SCAN+rVV10, a gap as narrow as this crystal's is often half the real one, or less."]}, "run_times": {"this_property": ["Our DFT code, r²SCAN single point, 2 runs (7 atoms): 6 s (36 k-points) and 12 s (200 k-points) on 4 vCPUs (AMD EPYC).", "Our DFT code, r²SCAN single point with band energies, 3 runs (7 atoms): from 8 s (75 k-points, bands at 4 k-points) to 23 s (5×5×5 k-mesh, bands at 88 k-points) on 4 vCPUs (AMD EPYC), summing to 43 s.", "Our DFT code, HSE06 single point with band energies (7 atoms, 75 k-points, bands at 5 k-points): 99 s on 16 vCPUs (AMD EPYC).", "Our DFT code, r²SCAN DFPT Γ-point phonons, permittivity and Born charges with their ground state (7 atoms, 5×5×5 k-mesh, further k-points of its own for the field's response): 40 s on 16 vCPUs (AMD EPYC).", "pydefect, finite-size charge corrections, 2 runs: 2 s each on 4 vCPUs (AMD EPYC).", "Its runs, timed or not, include those on the perfect crystal, and any on an element, but not those behind its hull of competing phases."]}}